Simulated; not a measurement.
{"series": "A free film of tetragonal (P4₂/nmc) ZrO2 with (101) faces, 6 layers of cations thick, at its crystal's own lattice, bare, doped with 1 × (2 Al for Zr and 1 O vacancy) in the cell", "what_changes": "the cell, in which a larger one dilutes the dopants", "about": "These values are gathered from the members' own records, and the series may have further members that aren't given here. A pair of members is compared in the methods that have both. The methods disagree on it if two put it in opposite orders, each by more than any stated margin, and it's otherwise too close to tell if one is within that margin. Signs are counted likewise. A percentage is null where the mean size is within the margin. Agreement between methods doesn't show that they're right.", "quantities": [{"quantity": "the segregation energy from the middle to the top layer, in eV for each atom of the first-named dopant", "methods_and_checks": ["Single points, in VASP unless another code is named, on r²SCAN+rVV10 structures that the learned potential PET-MAD searched, at 0 K with static nuclei. One-shot HSE06 is HSE06's energy and levels on r²SCAN+rVV10's orbitals, without self-consistency. Each member is in the lowest form that was found to keep its phase and its dopants' depth, and their sites in those needn't be alike. r²SCAN+rVV10's segregation energies, against 4 estimated from annealed surfaces (Y in ZrO2 and Al2O3, Ca in MgO and Mg in Al2O3): 143% off on average (our mark is 50%), and 3 are too large in size; 4 of 4 have the right sign. This missed our marks. Their trends across dopants, and the solution energies, are unchecked. A search with twice the effort, from another seed, found a lower form, by over 0.05 eV a cell, in 3 of 35 of the dopants' depths that keep their phase. The largest gain was 1.05 eV a cell, or 70% of their mean solution energy."], "members": [{"member": "1×1", "note": "Its record lists doubts.", "r²SCAN+rVV10": -0.67, "r²SCAN": -0.663, "PBEsol": -0.548, "LDA": -0.507, "one-shot HSE06": -0.677}, {"member": "1×2", "note": "Its record lists doubts. With the dopants in the second layer, the O vacancy has ended at or partly at the top face, so the values there include its own segregation.", "r²SCAN+rVV10": -0.431, "r²SCAN": -0.445, "PBEsol": -0.299, "LDA": -0.231, "one-shot HSE06": -0.452}], "agreement": {"margin": 0.03, "all methods": {"on_each_member's_sign": {"agree": 2, "disagree": 0}, "on_each_pair's_order": {"agree": 1, "disagree": 0}}, "r²SCAN against r²SCAN+rVV10": {"on_each_member's_sign": {"agree": 2, "disagree": 0}, "on_each_pair's_order": {"agree": 1, "disagree": 0}, "mean_difference": -0.0035, "mean_absolute_difference_as_percent_of_the_mean_size": 1.9, "mean_absolute_difference_in_changes_between_members_as_percent_of_their_mean_size": 8.8}, "PBEsol against r²SCAN+rVV10": {"on_each_member's_sign": {"agree": 2, "disagree": 0}, "on_each_pair's_order": {"agree": 1, "disagree": 0}, "mean_difference": 0.127, "mean_absolute_difference_as_percent_of_the_mean_size": 23.1, "mean_absolute_difference_in_changes_between_members_as_percent_of_their_mean_size": 4.2}, "LDA against r²SCAN+rVV10": {"on_each_member's_sign": {"agree": 2, "disagree": 0}, "on_each_pair's_order": {"agree": 1, "disagree": 0}, "mean_difference": 0.181, "mean_absolute_difference_as_percent_of_the_mean_size": 33.0, "mean_absolute_difference_in_changes_between_members_as_percent_of_their_mean_size": 15.5}, "one-shot HSE06 against r²SCAN+rVV10": {"on_each_member's_sign": {"agree": 2, "disagree": 0}, "on_each_pair's_order": {"agree": 1, "disagree": 0}, "mean_difference": -0.014, "mean_absolute_difference_as_percent_of_the_mean_size": 2.5, "mean_absolute_difference_in_changes_between_members_as_percent_of_their_mean_size": 5.9}}}, {"quantity": "the segregation energy from the middle to the second layer, in eV for each atom of the first-named dopant", "methods_and_checks": ["Single points, in VASP unless another code is named, on r²SCAN+rVV10 structures that the learned potential PET-MAD searched, at 0 K with static nuclei. One-shot HSE06 is HSE06's energy and levels on r²SCAN+rVV10's orbitals, without self-consistency. Each member is in the lowest form that was found to keep its phase and its dopants' depth, and their sites in those needn't be alike. r²SCAN+rVV10's segregation energies, against 4 estimated from annealed surfaces (Y in ZrO2 and Al2O3, Ca in MgO and Mg in Al2O3): 143% off on average (our mark is 50%), and 3 are too large in size; 4 of 4 have the right sign. This missed our marks. Their trends across dopants, and the solution energies, are unchecked. A search with twice the effort, from another seed, found a lower form, by over 0.05 eV a cell, in 3 of 35 of the dopants' depths that keep their phase. The largest gain was 1.05 eV a cell, or 70% of their mean solution energy."], "members": [{"member": "1×1", "note": "Its record lists doubts.", "r²SCAN+rVV10": -0.531, "r²SCAN": -0.534, "PBEsol": -0.504, "LDA": -0.468, "one-shot HSE06": -0.567}, {"member": "1×2", "note": "Its record lists doubts. With the dopants in the second layer, the O vacancy has ended at or partly at the top face, so the values there include its own segregation.", "r²SCAN+rVV10": -0.517, "r²SCAN": -0.512, "PBEsol": -0.459, "LDA": -0.479, "one-shot HSE06": -0.518}], "agreement": {"margin": 0.03, "all methods": {"on_each_member's_sign": {"agree": 2, "disagree": 0}, "on_each_pair's_order": {"agree": 0, "disagree": 0, "too_close_to_tell": 1}}, "r²SCAN against r²SCAN+rVV10": {"on_each_member's_sign": {"agree": 2, "disagree": 0}, "on_each_pair's_order": {"agree": 0, "disagree": 0, "too_close_to_tell": 1}, "mean_difference": 0.001, "mean_absolute_difference_as_percent_of_the_mean_size": 0.8, "mean_absolute_difference_in_changes_between_members_as_percent_of_their_mean_size": null}, "PBEsol against r²SCAN+rVV10": {"on_each_member's_sign": {"agree": 2, "disagree": 0}, "on_each_pair's_order": {"agree": 0, "disagree": 0, "too_close_to_tell": 1}, "mean_difference": 0.0425, "mean_absolute_difference_as_percent_of_the_mean_size": 8.1, "mean_absolute_difference_in_changes_between_members_as_percent_of_their_mean_size": null}, "LDA against r²SCAN+rVV10": {"on_each_member's_sign": {"agree": 2, "disagree": 0}, "on_each_pair's_order": {"agree": 0, "disagree": 0, "too_close_to_tell": 1}, "mean_difference": 0.0505, "mean_absolute_difference_as_percent_of_the_mean_size": 9.6, "mean_absolute_difference_in_changes_between_members_as_percent_of_their_mean_size": null}, "one-shot HSE06 against r²SCAN+rVV10": {"on_each_member's_sign": {"agree": 2, "disagree": 0}, "on_each_pair's_order": {"agree": 0, "disagree": 0, "too_close_to_tell": 1}, "mean_difference": -0.0185, "mean_absolute_difference_as_percent_of_the_mean_size": 3.5, "mean_absolute_difference_in_changes_between_members_as_percent_of_their_mean_size": null}}}, {"quantity": "the segregation energy from the second to the top layer, in eV for each atom of the first-named dopant", "methods_and_checks": ["Single points, in VASP unless another code is named, on r²SCAN+rVV10 structures that the learned potential PET-MAD searched, at 0 K with static nuclei. One-shot HSE06 is HSE06's energy and levels on r²SCAN+rVV10's orbitals, without self-consistency. Each member is in the lowest form that was found to keep its phase and its dopants' depth, and their sites in those needn't be alike. r²SCAN+rVV10's segregation energies, against 4 estimated from annealed surfaces (Y in ZrO2 and Al2O3, Ca in MgO and Mg in Al2O3): 143% off on average (our mark is 50%), and 3 are too large in size; 4 of 4 have the right sign. This missed our marks. Their trends across dopants, and the solution energies, are unchecked. A search with twice the effort, from another seed, found a lower form, by over 0.05 eV a cell, in 3 of 35 of the dopants' depths that keep their phase. The largest gain was 1.05 eV a cell, or 70% of their mean solution energy."], "members": [{"member": "1×1", "note": "Its record lists doubts.", "r²SCAN+rVV10": -0.139, "r²SCAN": -0.13, "PBEsol": -0.045, "LDA": -0.039, "one-shot HSE06": -0.11}, {"member": "1×2", "note": "Its record lists doubts. With the dopants in the second layer, the O vacancy has ended at or partly at the top face, so the values there include its own segregation.", "r²SCAN+rVV10": 0.086, "r²SCAN": 0.067, "PBEsol": 0.16, "LDA": 0.247, "one-shot HSE06": 0.066}], "agreement": {"margin": 0.03, "all methods": {"on_each_member's_sign": {"agree": 2, "disagree": 0}, "on_each_pair's_order": {"agree": 1, "disagree": 0}}, "r²SCAN against r²SCAN+rVV10": {"on_each_member's_sign": {"agree": 2, "disagree": 0}, "on_each_pair's_order": {"agree": 1, "disagree": 0}, "mean_difference": -0.005, "mean_absolute_difference_as_percent_of_the_mean_size": 12.4, "mean_absolute_difference_in_changes_between_members_as_percent_of_their_mean_size": 12.4}, "PBEsol against r²SCAN+rVV10": {"on_each_member's_sign": {"agree": 2, "disagree": 0}, "on_each_pair's_order": {"agree": 1, "disagree": 0}, "mean_difference": 0.084, "mean_absolute_difference_as_percent_of_the_mean_size": 74.7, "mean_absolute_difference_in_changes_between_members_as_percent_of_their_mean_size": 8.9}, "LDA against r²SCAN+rVV10": {"on_each_member's_sign": {"agree": 2, "disagree": 0}, "on_each_pair's_order": {"agree": 1, "disagree": 0}, "mean_difference": 0.131, "mean_absolute_difference_as_percent_of_the_mean_size": 116.0, "mean_absolute_difference_in_changes_between_members_as_percent_of_their_mean_size": 27.1}, "one-shot HSE06 against r²SCAN+rVV10": {"on_each_member's_sign": {"agree": 2, "disagree": 0}, "on_each_pair's_order": {"agree": 1, "disagree": 0}, "mean_difference": 0.0045, "mean_absolute_difference_as_percent_of_the_mean_size": 21.8, "mean_absolute_difference_in_changes_between_members_as_percent_of_their_mean_size": 21.8}}}, {"quantity": "the solution energy in the middle, against the dopants' and the host's own compounds, in eV for each atom of the first-named dopant", "methods_and_checks": ["Single points, in VASP unless another code is named, on r²SCAN+rVV10 structures that the learned potential PET-MAD searched, at 0 K with static nuclei. One-shot HSE06 is HSE06's energy and levels on r²SCAN+rVV10's orbitals, without self-consistency. Each member is in the lowest form that was found to keep its phase and its dopants' depth, and their sites in those needn't be alike. r²SCAN+rVV10's segregation energies, against 4 estimated from annealed surfaces (Y in ZrO2 and Al2O3, Ca in MgO and Mg in Al2O3): 143% off on average (our mark is 50%), and 3 are too large in size; 4 of 4 have the right sign. This missed our marks. Their trends across dopants, and the solution energies, are unchecked. A search with twice the effort, from another seed, found a lower form, by over 0.05 eV a cell, in 3 of 35 of the dopants' depths that keep their phase. The largest gain was 1.05 eV a cell, or 70% of their mean solution energy."], "members": [{"member": "1×1", "note": "Its record lists doubts.", "r²SCAN+rVV10": 1.32, "r²SCAN": 1.221, "PBEsol": 1.141, "LDA": 1.279, "one-shot HSE06": 1.156}, {"member": "1×2", "note": "Its record lists doubts. With the dopants in the second layer, the O vacancy has ended at or partly at the top face, so the values there include its own segregation.", "r²SCAN+rVV10": 1.06, "r²SCAN": 0.964, "PBEsol": 0.891, "LDA": 1.051, "one-shot HSE06": 0.893}], "agreement": {"margin": 0.03, "all methods": {"on_each_member's_sign": {"agree": 2, "disagree": 0}, "on_each_pair's_order": {"agree": 1, "disagree": 0}}, "r²SCAN against r²SCAN+rVV10": {"on_each_member's_sign": {"agree": 2, "disagree": 0}, "on_each_pair's_order": {"agree": 1, "disagree": 0}, "mean_difference": -0.0975, "mean_absolute_difference_as_percent_of_the_mean_size": 8.2, "mean_absolute_difference_in_changes_between_members_as_percent_of_their_mean_size": 1.2}, "PBEsol against r²SCAN+rVV10": {"on_each_member's_sign": {"agree": 2, "disagree": 0}, "on_each_pair's_order": {"agree": 1, "disagree": 0}, "mean_difference": -0.174, "mean_absolute_difference_as_percent_of_the_mean_size": 14.6, "mean_absolute_difference_in_changes_between_members_as_percent_of_their_mean_size": 3.8}, "LDA against r²SCAN+rVV10": {"on_each_member's_sign": {"agree": 2, "disagree": 0}, "on_each_pair's_order": {"agree": 1, "disagree": 0}, "mean_difference": -0.025, "mean_absolute_difference_as_percent_of_the_mean_size": 2.1, "mean_absolute_difference_in_changes_between_members_as_percent_of_their_mean_size": 12.3}, "one-shot HSE06 against r²SCAN+rVV10": {"on_each_member's_sign": {"agree": 2, "disagree": 0}, "on_each_pair's_order": {"agree": 1, "disagree": 0}, "mean_difference": -0.166, "mean_absolute_difference_as_percent_of_the_mean_size": 13.9, "mean_absolute_difference_in_changes_between_members_as_percent_of_their_mean_size": 1.2}}}, {"quantity": "the solution energy in the top layer, against the dopants' and the host's own compounds, in eV for each atom of the first-named dopant", "methods_and_checks": ["Single points, in VASP unless another code is named, on r²SCAN+rVV10 structures that the learned potential PET-MAD searched, at 0 K with static nuclei. One-shot HSE06 is HSE06's energy and levels on r²SCAN+rVV10's orbitals, without self-consistency. Each member is in the lowest form that was found to keep its phase and its dopants' depth, and their sites in those needn't be alike. r²SCAN+rVV10's segregation energies, against 4 estimated from annealed surfaces (Y in ZrO2 and Al2O3, Ca in MgO and Mg in Al2O3): 143% off on average (our mark is 50%), and 3 are too large in size; 4 of 4 have the right sign. This missed our marks. Their trends across dopants, and the solution energies, are unchecked. A search with twice the effort, from another seed, found a lower form, by over 0.05 eV a cell, in 3 of 35 of the dopants' depths that keep their phase. The largest gain was 1.05 eV a cell, or 70% of their mean solution energy."], "members": [{"member": "1×1", "note": "Its record lists doubts.", "r²SCAN+rVV10": 0.65, "r²SCAN": 0.558, "PBEsol": 0.593, "LDA": 0.772, "one-shot HSE06": 0.479}, {"member": "1×2", "note": "Its record lists doubts. With the dopants in the second layer, the O vacancy has ended at or partly at the top face, so the values there include its own segregation.", "r²SCAN+rVV10": 0.629, "r²SCAN": 0.519, "PBEsol": 0.592, "LDA": 0.82, "one-shot HSE06": 0.441}], "agreement": {"margin": 0.03, "all methods": {"on_each_member's_sign": {"agree": 2, "disagree": 0}, "on_each_pair's_order": {"agree": 0, "disagree": 1}}, "r²SCAN against r²SCAN+rVV10": {"on_each_member's_sign": {"agree": 2, "disagree": 0}, "on_each_pair's_order": {"agree": 0, "disagree": 0, "too_close_to_tell": 1}, "mean_difference": -0.101, "mean_absolute_difference_as_percent_of_the_mean_size": 15.8, "mean_absolute_difference_in_changes_between_members_as_percent_of_their_mean_size": null}, "PBEsol against r²SCAN+rVV10": {"on_each_member's_sign": {"agree": 2, "disagree": 0}, "on_each_pair's_order": {"agree": 0, "disagree": 0, "too_close_to_tell": 1}, "mean_difference": -0.047, "mean_absolute_difference_as_percent_of_the_mean_size": 7.3, "mean_absolute_difference_in_changes_between_members_as_percent_of_their_mean_size": null}, "LDA against r²SCAN+rVV10": {"on_each_member's_sign": {"agree": 2, "disagree": 0}, "on_each_pair's_order": {"agree": 0, "disagree": 0, "too_close_to_tell": 1}, "mean_difference": 0.156, "mean_absolute_difference_as_percent_of_the_mean_size": 24.5, "mean_absolute_difference_in_changes_between_members_as_percent_of_their_mean_size": null}, "one-shot HSE06 against r²SCAN+rVV10": {"on_each_member's_sign": {"agree": 2, "disagree": 0}, "on_each_pair's_order": {"agree": 0, "disagree": 0, "too_close_to_tell": 1}, "mean_difference": -0.18, "mean_absolute_difference_as_percent_of_the_mean_size": 28.1, "mean_absolute_difference_in_changes_between_members_as_percent_of_their_mean_size": null}}}, {"quantity": "the change in the top's vacuum level over the bottom's, with the dopants in the top layer, in eV", "methods_and_checks": ["Single points, in VASP unless another code is named, on r²SCAN+rVV10 structures that the learned potential PET-MAD searched, at 0 K with static nuclei. One-shot HSE06 is HSE06's energy and levels on r²SCAN+rVV10's orbitals, without self-consistency. Each member is in the lowest form that was found to keep its phase and its dopants' depth, and their sites in those needn't be alike. It hasn't been checked against measurements. A search with twice the effort, from another seed, found a lower form, by over 0.05 eV a cell, in 3 of 35 of the dopants' depths that keep their phase. The largest gain was 1.05 eV a cell, or 70% of their mean solution energy. A doped film often has several nearly tied forms, and which is lowest can change the vacuum's step by 1 eV, or as much as its whole size."], "members": [{"member": "1×1", "note": "Its record lists doubts.", "r²SCAN+rVV10": 0.08, "r²SCAN": 0.08, "PBEsol": 0.06, "LDA": 0.06}, {"member": "1×2", "note": "Its record lists doubts. With the dopants in the second layer, the O vacancy has ended at or partly at the top face, so the values there include its own segregation.", "r²SCAN+rVV10": 0.07, "r²SCAN": 0.07, "PBEsol": 0.06, "LDA": 0.06}], "agreement": {"margin": 0.05, "all methods": {"on_each_member's_sign": {"agree": 2, "disagree": 0}, "on_each_pair's_order": {"agree": 0, "disagree": 0, "too_close_to_tell": 1}}, "r²SCAN against r²SCAN+rVV10": {"on_each_member's_sign": {"agree": 2, "disagree": 0}, "on_each_pair's_order": {"agree": 0, "disagree": 0, "too_close_to_tell": 1}, "mean_difference": 0.0, "mean_absolute_difference_as_percent_of_the_mean_size": 0.0, "mean_absolute_difference_in_changes_between_members_as_percent_of_their_mean_size": null}, "PBEsol against r²SCAN+rVV10": {"on_each_member's_sign": {"agree": 2, "disagree": 0}, "on_each_pair's_order": {"agree": 0, "disagree": 0, "too_close_to_tell": 1}, "mean_difference": -0.015, "mean_absolute_difference_as_percent_of_the_mean_size": 20.0, "mean_absolute_difference_in_changes_between_members_as_percent_of_their_mean_size": null}, "LDA against r²SCAN+rVV10": {"on_each_member's_sign": {"agree": 2, "disagree": 0}, "on_each_pair's_order": {"agree": 0, "disagree": 0, "too_close_to_tell": 1}, "mean_difference": -0.015, "mean_absolute_difference_as_percent_of_the_mean_size": 20.0, "mean_absolute_difference_in_changes_between_members_as_percent_of_their_mean_size": null}}}]}